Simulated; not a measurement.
{"formula": "Mg2Pt9In", "space_group": "P4/mmm", "property": "Bader charges", "method": {"name": "r²SCAN, with Bader's analysis of the density", "program": "our DFT code", "known_error": "In our tests on over 100 crystals, our DFT code's and VASP's mean charges of an element differed by 0.01 e in the median, and by about 0.3 e at most, in perchlorates, where our DFT code's match a calculation with all the electrons."}, "notes": ["Sites are numbered by element in the order of the structure's list, and are given only where an element's atoms differ by 0.05 e or more.", "A Bader charge is not an oxidation state: in a salt it's usually smaller, and in an alloy it also counts how the atoms share the space.", "Our own script averages the atoms' charges, and gives any maximum of the density on a bond between two like atoms of a non-metal or metalloid to those atoms.", "Electrons between the atoms, as in an electride, count as an atom's unless the density has a maximum there.", "The values leave out spin–orbit coupling."], "values": {"mean_charges_e": {"Mg": 1.66, "Pt": -0.5, "In": 1.14}, "charges_of_unlike_sites_e": {"Pt1": -0.44, "Pt2": -0.55, "Pt3": -0.52, "Pt4": -0.47}, "mean_basin_volumes_Å3": {"Mg": 4.9, "Pt": 18.2, "In": 12.7}}, "structure": {"cell": {"a": 3.954, "c": 11.895}, "sites": [["Mg", "2g", 0, 0, 0.3359], ["Pt", "1c", 0.5, 0.5, 0], ["Pt", "2e", 0, 0.5, 0.5], ["Pt", "2h", 0.5, 0.5, 0.3365], ["Pt", "4i", 0, 0.5, 0.1728], ["In", "1a", 0, 0, 0]], "relaxed_in": "r²SCAN", "starting_structure": "a calculated one from the Alexandria database"}, "ground_state": {"method": "r²SCAN", "program": "our DFT code", "energy_above_hull_meV_per_atom": 2, "magnetic_order": "none"}, "run_times": {"this_property": ["Our DFT code, r²SCAN single point with Bader charges (12 atoms, 486 k-points): 30 s on 4 vCPUs (AMD EPYC)."]}}